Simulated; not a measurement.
{"material": "amorphous SiO₂/largely crystalline HfO₂ with an oxide layer of 75% Nb and 25% Al", "family": "dipole layers between amorphous silica and largely crystalline hafnia", "design": {"dopant": "Nb", "codopant": "Al", "share": 25}, "added_cations_1e14_per_cm2": {"Al": 1.81, "Nb": 5.44}, "method": "Learned potentials made this structure. NEP89 quenched the two films, and PET-MAD relaxed them, and then, with every mass set to 25 u, melted the middle of the stack at 5000 K, held it at 3200 K for 4.5 ps, cooled it to 1400 K in 9 ps and then to 100 K, and relaxed it. r²SCAN at 500 eV (PAW, Γ point, dipole correction) then relaxed it for up to 12 steps, towards 0.12 eV/Å. Atoms tagged 0 stayed where the potentials put them, and those tagged 2 moved as one body. The undoped stacks' and crystalline oxides' values were calculated beforehand in the DFT code, with the same PAW files. A threshold shift is the vacuum step of a blank, which is the same stack with a layer of HfO₂, less this stack's.", "check_against_measurements": "This method missed its check: for six elements, differences between mean shifts were 0.32 V off, where 0.25 was allowed and predicting no change gives 0.44. That supports a large change's direction, and not its size. The other quantities are unchecked. Measured with Al alone, in other stacks: +40 mV for each 10¹⁴/cm² (Suarez-Segovia et al., IEEE Electron Device Letters), and +0.12 V for 0.56 nm of its oxide (Zheng et al., IEEE Transactions on Electron Devices, 2022). No measured shift was compared for Nb.", "limits": "There is no silicon channel, gate metal or fixed charge, and the layer was put at the interface by hand. The potentials have no explicit long-range electrostatics. PET-MAD's energies favour large dipoles more than r²SCAN's do, so it probably exaggerates differences between layers. The slab's free faces can set its gap. The melt's height is fixed by an assumed volume for each oxide, which the added thickness mostly repeats.", "note": "This is one small glass. Its step scatters from glass to glass by 0.6 to 1.2 V, depending on the layer, so only the mean of many is a prediction. A state's shares are as the DFT code divides it among the atoms, and another division would give other shares.", "zero_of_the_shifts": "The blank only adds HfO₂ to HfO₂, which should shift nothing, yet its vacuum step lies 0.26 ± 0.05 V from that of the stack with no layer, for an unknown cause. So the zero of these shifts is unsure by about that much, and those from the blank were mostly more negative than the measured ones. This layer's mean shift is negative from the blank and positive from the stack with no layer, so the calculation doesn't show which way it moves a threshold.", "threshold_shift_of_all_cells_V": {"mean": -0.023, "standard_error": 0.067, "cells": 127, "mean_from_the_stack_with_no_layer": 0.238}, "left_out_of_the_mean_because": "the gap was under 0.2 eV", "r2SCAN": {"vacuum_step_hafnia_less_silica_eV": -4.124, "slab_gap_eV": 0.028, "highest_filled_state_shares": {"O": 0.94, "Si": 0.05, "Hf": 0.0, "Nb": 0.01, "Al": 0.0}, "lowest_empty_state_shares": {"O": 0.35, "Si": 0.0, "Hf": 0.05, "Nb": 0.6, "Al": 0.0}, "threshold_shift_V": 2.834, "largest_force_left_eV_per_angstrom": 2.307, "dopants": {"Al": {"effective_coordination_number": 3.67, "oxygen_bond_angstrom": 1.752, "share_of_its_oxygens_on_Si": 0.57, "share_of_its_oxygens_on_Hf": 0.29}, "Nb": {"effective_coordination_number": 4.39, "oxygen_bond_angstrom": 1.902, "share_of_its_oxygens_on_Si": 0.12, "share_of_its_oxygens_on_Hf": 0.62}}, "Si_O_Si_bridges": 44, "oxygens_on_one_Si": 8, "O_O_bonds": 0}, "structure_from_the_learned_potentials": {"cell_angstrom": [10.5, 10.5, 29.0], "elements": "O O O Si O Si Si Si Si O O O Si O O Si O O Si O Si O O Si O Si O Si O Si O O O O O Si O O Si O Si O O O O O O Si O O O O O O O Si O Si Si Si Si O Si O O O O O Si O O O O Hf O Hf Hf O O O O O O O O O Hf Hf O O O Hf O Hf O O O O Hf O Hf O O O Hf O Hf Hf O O O O Hf Hf Hf O Hf Hf O Hf O O O Hf Hf Hf O O O Hf O Hf O O O O O O O O Hf O O O O O O Nb O O O Nb O Nb Al Nb O O Nb O O O O O O O O Nb O Al", "tags": "10100111100101111100001100001000111111010101001000010001111010110101010022122122122221112121112222212211211121221221111211112212122111212111122211111111111111111111111111", "positions_angstrom": [[2.837, 5.689, 9.986], [8.64, 5.703, 7.371], [2.1, 9.752, 9.001], [5.654, 4.928, 6.561], [6.681, 10.021, 8.671], [5.377, 0.374, 8.433], [0.901, 4.139, 11.807], [2.713, 6.348, 11.486], [1.694, 4.899, 9.093], [6.353, 4.644, 8.008], [8.553, 8.902, 7.253], [1.469, 2.674, 12.13], [1.719, 0.686, 8.352], [7.474, 1.031, 11.034], [8.531, 6.69, 11.89], [8.852, 0.221, 10.973], [4.378, 9.742, 7.837], [10.003, 1.183, 11.479], [2.967, 1.622, 5.783], [2.766, 3.223, 5.472], [8.082, 9.222, 8.75], [2.188, 3.916, 7.841], [7.927, 7.916, 9.695], [1.096, 1.365, 11.245], [8.873, 7.211, 5.224], [7.969, 4.474, 8.218], [9.904, 9.843, 5.212], [2.728, 4.519, 6.426], [9.949, 4.458, 12.406], [0.227, 0.651, 5.753], [0.451, 7.987, 6.594], [4.494, 1.259, 5.29], [6.493, 3.41, 10.248], [9.146, 10.221, 9.46], [7.898, 3.893, 9.878], [3.345, 8.795, 8.65], [1.421, 1.591, 9.662], [6.331, 8.272, 11.726], [8.563, 2.838, 5.83], [1.843, 0.132, 11.878], [8.208, 5.837, 5.8], [5.04, 1.098, 9.851], [2.876, 1.287, 7.377], [3.628, 1.061, 14.172], [8.455, 3.114, 7.444], [5.592, 3.574, 5.696], [1.989, 5.206, 12.379], [9.53, 8.482, 6.04], [0.432, 0.506, 7.369], [6.58, 5.996, 5.753], [1.726, 0.815, 5.091], [1.893, 7.728, 11.68], [4.114, 5.325, 6.687], [0.811, 6.047, 8.38], [7.326, 1.817, 5.415], [7.89, 8.028, 11.318], [5.292, 1.639, 12.227], [4.806, 0.444, 13.214], [4.755, 8.216, 11.518], [1.43, 6.865, 7.128], [6.13, 1.851, 10.812], [1.761, 5.754, 5.977], [9.094, 5.672, 13.005], [0.738, 4.206, 10.183], [8.563, 4.352, 5.145], [4.21, 6.774, 12.041], [5.712, 1.647, 7.529], [4.183, 8.407, 10.017], [5.797, 2.002, 5.958], [8.695, 9.342, 11.843], [2.737, 7.598, 7.758], [9.898, 2.016, 5.449], [8.196, 2.918, 22.096], [9.669, 9.917, 23.48], [1.545, 1.199, 20.142], [9.671, 2.917, 23.48], [1.832, 8.167, 22.377], [6.824, 8.209, 20.295], [0.465, 4.665, 23.848], [2.945, 6.417, 22.093], [6.055, 10.492, 14.147], [5.666, 6.419, 21.899], [8.524, 1.168, 23.909], [3.273, 4.667, 23.907], [8.194, 6.42, 22.096], [1.368, 2.974, 18.198], [5.575, 3.09, 19.84], [2.732, 8.197, 18.656], [0.464, 8.168, 23.851], [4.356, 7.979, 19.814], [5.665, 9.917, 21.899], [5.567, 9.711, 19.827], [3.753, 2.514, 19.157], [0.205, 6.274, 19.75], [0.419, 2.916, 21.892], [5.713, 1.167, 23.856], [2.947, 2.917, 22.092], [8.525, 8.169, 23.909], [4.419, 2.916, 23.483], [3.686, 10.218, 19.092], [7.082, 1.168, 22.384], [3.272, 1.168, 23.906], [7.143, 6.535, 18.239], [9.056, 9.881, 18.176], [7.084, 4.668, 22.382], [6.826, 2.972, 18.332], [5.757, 6.504, 19.719], [10.404, 9.827, 19.786], [0.416, 9.916, 21.893], [6.882, 4.727, 20.199], [0.417, 6.418, 21.894], [8.526, 4.67, 23.908], [8.783, 7.874, 17.61], [7.08, 8.169, 22.386], [1.834, 4.666, 22.377], [9.4, 1.182, 19.914], [2.841, 4.632, 18.458], [1.102, 9.806, 16.059], [9.499, 4.554, 19.945], [4.416, 9.917, 23.483], [1.471, 8.238, 20.239], [5.269, 5.95, 15.075], [1.594, 4.552, 20.201], [8.127, 4.678, 18.364], [1.833, 1.168, 22.376], [9.67, 6.418, 23.48], [10.484, 8.134, 16.313], [5.714, 4.666, 23.853], [6.516, 1.116, 20.105], [4.417, 6.416, 23.483], [5.668, 2.916, 21.898], [7.863, 1.083, 18.336], [7.651, 4.633, 16.351], [5.533, 3.026, 14.898], [3.272, 8.167, 23.905], [4.987, 8.644, 15.652], [0.464, 1.168, 23.848], [7.723, 8.578, 15.987], [4.441, 4.86, 19.626], [9.641, 6.026, 17.915], [0.083, 2.864, 19.835], [2.944, 9.918, 22.093], [8.193, 9.918, 22.096], [5.712, 8.167, 23.858], [10.265, 0.769, 15.722], [9.915, 6.464, 14.119], [9.336, 2.788, 17.873], [2.646, 1.144, 18.507], [2.111, 1.272, 16.541], [4.095, 6.527, 17.671], [9.547, 7.961, 19.606], [6.55, 4.619, 14.942], [7.505, 0.971, 16.361], [6.507, 9.932, 15.947], [2.13, 9.161, 12.61], [0.247, 2.404, 16.51], [7.702, 4.953, 13.543], [2.335, 6.599, 15.101], [3.943, 7.139, 15.89], [0.38, 3.635, 15.335], [2.742, 8.676, 16.708], [1.75, 6.374, 18.426], [1.242, 9.986, 18.235], [4.121, 9.464, 12.537], [3.376, 3.793, 16.63], [1.366, 8.919, 14.214], [4.644, 1.164, 16.945], [3.978, 2.243, 15.712], [6.4, 9.923, 18.033], [0.714, 7.275, 14.847]]}, "structure_after_r2SCAN": {"cell_angstrom": [10.5, 10.5, 29.0], "elements": "O O O Si O Si Si Si Si O O O Si O O Si O O Si O Si O O Si O Si O Si O Si O O O O O Si O O Si O Si O O O O O O Si O O O O O O O Si O Si Si Si Si O Si O O O O O Si O O O O Hf O Hf Hf O O O O O O O O O Hf Hf O O O Hf O Hf O O O O Hf O Hf O O O Hf O Hf Hf O O O O Hf Hf Hf O Hf Hf O Hf O O O Hf Hf Hf O O O Hf O Hf O O O O O O O O Hf O O O O O O Nb O O O Nb O Nb Al Nb O O Nb O O O O O O O O Nb O Al", "tags": "10100111100101111100001100001000111111010101001000010001111010110101010022122122122221112121112222212211211121221221111211112212122111212111122211111111111111111111111111", "positions_angstrom": [[2.851, 5.435, 9.917], [8.64, 5.703, 7.371], [2.113, 9.745, 8.997], [5.654, 4.928, 6.561], [6.681, 10.021, 8.671], [5.386, 0.413, 8.5], [0.838, 3.855, 11.739], [2.652, 5.964, 11.421], [1.608, 4.819, 9.052], [6.353, 4.644, 8.008], [8.553, 8.902, 7.253], [1.348, 2.384, 12.141], [1.719, 0.686, 8.352], [7.128, 0.956, 11.316], [8.495, 6.596, 11.884], [8.53, 0.199, 11.093], [4.399, 9.753, 7.903], [9.777, 1.074, 11.6], [2.967, 1.622, 5.783], [2.766, 3.223, 5.472], [8.082, 9.222, 8.75], [2.188, 3.916, 7.841], [7.903, 7.898, 9.672], [0.872, 1.103, 11.258], [8.873, 7.211, 5.224], [7.969, 4.474, 8.218], [9.904, 9.843, 5.212], [2.728, 4.519, 6.426], [9.89, 4.209, 12.328], [0.227, 0.651, 5.753], [0.451, 7.987, 6.594], [4.494, 1.259, 5.29], [5.606, 3.257, 11.861], [8.992, 10.279, 9.584], [8.443, 4.473, 9.708], [3.347, 8.782, 8.634], [1.261, 1.441, 9.713], [6.193, 7.962, 11.693], [8.563, 2.838, 5.83], [1.53, -0.223, 11.866], [8.208, 5.837, 5.8], [4.939, 1.116, 9.877], [2.876, 1.287, 7.377], [3.313, 0.085, 14.522], [8.455, 3.114, 7.444], [5.592, 3.574, 5.696], [1.963, 4.852, 12.371], [9.53, 8.482, 6.04], [0.432, 0.506, 7.369], [6.58, 5.996, 5.753], [1.726, 0.815, 5.091], [1.719, 7.285, 11.518], [4.114, 5.325, 6.687], [0.811, 6.047, 8.38], [7.326, 1.817, 5.415], [7.787, 7.898, 11.282], [4.66, 0.876, 12.413], [4.4, -0.327, 13.348], [4.64, 7.813, 11.443], [1.43, 6.865, 7.128], [5.637, 1.713, 11.305], [1.761, 5.754, 5.977], [8.947, 5.389, 12.828], [0.734, 4.038, 10.142], [8.563, 4.352, 5.145], [4.13, 6.379, 11.974], [5.712, 1.647, 7.529], [4.085, 8.223, 10.004], [5.797, 2.002, 5.958], [8.447, 9.254, 11.904], [2.737, 7.598, 7.758], [9.898, 2.016, 5.449], [7.81, 2.381, 21.896], [9.283, 9.38, 23.281], [1.165, 0.66, 20.003], [9.285, 2.38, 23.281], [1.446, 7.63, 22.178], [6.497, 7.656, 20.119], [0.079, 4.128, 23.649], [2.559, 5.88, 21.893], [5.812, 9.697, 14.044], [5.28, 5.882, 21.699], [8.138, 0.631, 23.71], [2.887, 4.13, 23.707], [7.808, 5.883, 21.897], [1.0, 2.488, 18.019], [5.225, 2.566, 19.624], [2.41, 7.733, 18.444], [0.078, 7.63, 23.652], [4.081, 7.422, 19.492], [5.279, 9.38, 21.7], [5.248, 9.188, 19.597], [3.286, 2.12, 19.198], [-0.119, 5.691, 19.518], [0.033, 2.379, 21.693], [5.327, 0.629, 23.656], [2.561, 2.38, 21.893], [8.139, 7.632, 23.71], [4.033, 2.379, 23.283], [3.362, 9.706, 19.041], [6.696, 0.631, 22.185], [2.886, 0.631, 23.706], [6.888, 5.982, 18.0], [8.807, 9.359, 17.978], [6.698, 4.131, 22.183], [6.511, 2.425, 18.139], [5.484, 5.962, 19.457], [10.137, 9.327, 19.548], [0.03, 9.379, 21.694], [6.554, 4.182, 19.999], [0.031, 5.88, 21.694], [8.14, 4.132, 23.709], [8.684, 7.339, 17.324], [6.694, 7.631, 22.186], [1.448, 4.128, 22.178], [9.052, 0.65, 19.718], [2.54, 4.089, 18.295], [1.051, 9.371, 15.768], [9.129, 4.016, 19.676], [4.03, 9.379, 23.284], [1.171, 7.744, 20.073], [4.96, 5.349, 14.696], [1.222, 4.04, 20.04], [7.779, 4.126, 18.006], [1.447, 0.63, 22.177], [9.284, 5.88, 23.281], [10.412, 7.68, 16.222], [5.328, 4.129, 23.654], [6.178, 0.581, 19.94], [4.031, 5.878, 23.284], [5.282, 2.379, 21.699], [7.538, 0.542, 18.132], [7.101, 4.038, 16.004], [5.17, 2.361, 14.765], [2.886, 7.63, 23.705], [4.948, 7.976, 15.841], [0.078, 0.631, 23.649], [7.71, 7.981, 15.68], [4.145, 4.361, 19.457], [9.39, 5.431, 17.635], [-0.285, 2.326, 19.616], [2.558, 9.38, 21.894], [7.807, 9.381, 21.897], [5.326, 7.63, 23.658], [10.052, 0.206, 15.472], [9.645, 6.03, 14.139], [9.0, 2.229, 17.644], [2.345, 0.679, 18.376], [1.791, 0.8, 16.434], [3.836, 5.84, 17.453], [9.306, 7.41, 19.347], [6.219, 4.014, 14.4], [7.248, 0.396, 16.178], [6.413, 9.251, 15.745], [1.851, 8.729, 12.397], [-0.066, 1.85, 16.289], [7.553, 4.635, 13.301], [2.098, 6.051, 15.059], [3.763, 6.512, 15.726], [0.06, 3.096, 15.141], [2.595, 8.176, 16.501], [1.474, 5.871, 18.278], [1.011, 9.453, 18.034], [3.773, 8.821, 12.58], [3.058, 3.274, 16.494], [1.123, 8.374, 14.016], [4.236, 0.868, 17.175], [3.714, 1.7, 15.667], [6.168, 9.364, 17.851], [0.527, 6.785, 14.72]]}, "run_times": ["melt and quench of 2 cells with the learned potential PET-MAD, 64 runs (170 atoms): 2,141 to 6,332 s each on 4 vCPUs (AMD EPYC, Intel Xeon).", "r²SCAN relaxation, 128 runs (170 atoms): 119 to 1,205 s each on 16 vCPUs (AMD EPYC, Intel Xeon).", "HSE06 single point, 4 runs (170 atoms): 407 to 812 s each on 16 vCPUs (AMD EPYC)."]}